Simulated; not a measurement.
{"formula": "TiCu4In", "space_group": "F-43m", "property": "magnetic ground state among collinear orders", "method": {"name": "r²SCAN", "program": "dft", "known_error": "On metals with no moment on V to Ni or in an f shell in our tests, it told rightly whether a magnet has a net moment or is an antiferromagnet in 4 of 7, gave moments to 7 of 18 that have no magnetic order, and made weak magnets' moments several times too large. Its competing phases and elements may have used any of our builds. Put on one zero, their energies agreed within 0.13 meV per atom in nine of ten, but about one magnetic run in fifty ended in another state."}, "notes": ["The moments are spins alone, and a site's is that within a sphere whose radius is about 0.4 of its atom's shortest bond.", "r²SCAN can give a metal moments that are too large, or that the real one lacks, and can choose the wrong order."], "caution": "Some of these results are doubtful; see the notes after them.", "structure": {"cell": {"a": 6.923}, "sites": [["Ti", "4a", 0, 0, 0], ["Cu", "16e", 0.6254, 0.6254, 0.6254], ["In", "4c", 0.25, 0.25, 0.25]], "relaxed_in": "r²SCAN", "starting_structure": "a calculated one from the Alexandria database"}, "values": {"magnetic_order": "antiferromagnetic", "kind_of_order_is_decided_in_this_method": true, "net_moment_μB_per_formula_unit": 0.0, "site_moments_μB": {"Ti": [0.87, -0.87]}, "list_of_orders": [{"order": "the ground state's order (spins opposed in 2/3 of the Ti–Ti pairs at 4.90 Å and 1/3 at 6.92 Å)", "energy_meV_per_magnetic_atom": -5.3}, {"order": "spins opposed in 2/3 of the Ti–Ti pairs at 4.90 Å and none at 6.92 Å", "energy_meV_per_magnetic_atom": -4.7}, {"order": "parallel spins", "energy_meV_per_magnetic_atom": 0}, {"order": "spins opposed in 1/4 of the Ti–Ti pairs at 4.90 Å and half at 6.92 Å", "energy_meV_per_magnetic_atom": 14.3}]}, "ground_state": {"method": "r²SCAN", "program": "dft", "energy_above_hull_meV_per_atom": 20}, "notes_on_the_results": {"notes": ["By their coarse meshes of k-points, the list's energies can be several meV off.", "Spins are opposed in 2/3 of the Ti–Ti pairs at 4.90 Å and in 1/3 at 6.92 Å.", "This is the lowest state found from six collinear starts. The list's distances and energies, per Ti, are from rougher runs with fewer k-points, on the structure relaxed from parallel spins. With the full k-points, and relaxed only where that promised a gain, this state lies 5.4 meV per Ti below parallel spins. Relaxing this order promised next to no gain, so its structure is the one to which the parallel start relaxed. The list leaves out further states, from +19.3 up."]}}